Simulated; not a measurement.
{"formula": "CeUVO6", "space_group": "P-31c", "property": "relaxed structure and formation energy", "method": {"name": "r²SCAN+U (U = 1 eV on Ce, 1 eV on uranium and 1 eV on V)", "program": "dft", "known_error": "On oxides and halides of Ce and uranium in our tests, it missed measured formation enthalpies by 0.04 eV per atom on average."}, "notes": ["A learned potential took the relaxation's first steps, and DFT finished it. No distortion of lower symmetry was looked for, except any that an order of spins or orbitals brings, so the crystal may be unstable against one.", "The values with spin–orbit coupling rest on a further run, with no atom moved and the spins started along c. All the others leave it out.", "The hull is built from a list of measured and predicted phases of these elements, in the same method. Most of those were relaxed by a learned potential and then loosely by DFT, which in a few left the potential's cell as it was.", "The energies of the metals with a U, and of O₂, F₂ and Cl₂, each have a shift that is fitted to measured formation enthalpies.", "Our list of phases has no other structure of this formula, so none was compared.", "Uranium has no stable isotope, so this crystal is radioactive.", "The electrons with a U may settle in several states, and this is the lowest that a search found in this cell. The moment on Ce is the spin alone, without the orbital moment, which opposes the spin and is usually larger.", "Its two gaps alone don't show whether spin–orbit coupling has inverted the bands.", "The formation energy isn't corrected for spin–orbit coupling.", "In our tests on oxides, the gap in r²SCAN with a U missed measured ones by 0.5 eV on average, and was about as often too wide as too narrow.", "r²SCAN+U can choose the wrong magnetic order, or give one to a crystal that really has none."], "values": {"formation_energy_eV_per_atom": -3.22, "energy_above_hull_meV_per_atom": 147, "band_gap_eV": 0.11, "gap_is_direct": true, "least_direct_gap_eV": 0.11, "density_g_per_cm3": 6.75, "volume_Å3_per_atom": 14.36, "magnetic_order": "ferromagnetic", "kind_of_order_is_decided_in_this_method": true, "net_moment_μB_per_formula_unit": 3.0, "band_gap_with_spin_orbit_eV": 0.07, "dimensions_of_bonding": 3, "is_polar": false, "nearest_neighbours_Å": {"V–O": 2.02, "U–O": 2.09, "Ce–O": 2.42}, "neighbours": {"Ce": "6 O at 2.42 Å [CeO₆ octahedron]", "U": "6 O at 2.09 Å [UO₆ octahedron, angles 80 to 95°]", "V": "6 O at 2.02 Å [VO₆ octahedron, angles 83 to 93°]", "O": "1 V at 2.02 Å, 1 U at 2.09 Å and 1 Ce at 2.42 Å"}, "shortest_distances_of_other_pairs_Å": {"U–V": 3.12}, "lowest_mixture_of_other_formulas": [{"formula": "CeVO4", "space_group": "I4_1/amd", "share_of_atoms": 0.667, "formation_energy_eV_per_atom": -3.202}, {"formula": "UO2", "space_group": "Cmce", "share_of_atoms": 0.333, "formation_energy_eV_per_atom": -3.696, "structure_is_from": "our own calculations"}], "energy_above_that_mixture_meV_per_atom": 147}, "structure": {"cell": {"a": 5.404, "c": 10.215}, "sites": [["Ce", "2b", 0, 0, 0], ["U", "2c", "1/3", "2/3", 0.25], ["V", "2d", "2/3", "1/3", 0.25], ["O", "12i", 0.0094, 0.3628, 0.6428]], "relaxed_in": "r²SCAN+U (U = 1 eV on Ce, 1 eV on uranium and 1 eV on V)", "before_relaxation": {"source": "a calculated one from the Alexandria database", "space_group": "P-31c", "cell": {"a": 5.415, "c": 10.036}, "sites": [["Ce", "2b", 0, 0, 0], ["U", "2c", "1/3", "2/3", 0.25], ["V", "2d", "2/3", "1/3", 0.25], ["O", "12i", 0.0024, 0.3483, 0.6373]]}}, "notes_on_the_results": {"notes": ["Through its 6 O, Ce shares corners with 6 U and 6 V. Through its 6 O, U shares edges with 3 V, and corners with 6 Ce. Through its 6 O, V shares edges with 3 U, and corners with 6 Ce.", "The formation energy is relative to Ce's fitted energy, uranium's fitted energy, V's fitted energy and O₂'s fitted energy.", "Occupations of the f and d shells' natural orbitals, out of 1 for each spin, with U = 1 eV on Ce and 1 eV on uranium and 1 eV on V: Ce, majority 0.99, 0.04 × 2, 0.03, 0.01 × 3 and minority 0.02 × 3, 0.01 × 3, 0.00; U, majority 0.31 × 2, 0.30, 0.13 × 3, 0.03 and minority 0.30, 0.26 × 2, 0.13, 0.12 × 2, 0.01; V, majority 0.95 × 2, 0.26 × 2, 0.12 and minority 0.22 × 2, 0.09, 0.08 × 2.", "The band gap is direct, at Γ. Both edges of the gap belong to the majority spin."]}, "run_times": {"relaxation_and_ground_state": ["The learned potential PET-OMat, first guess at the structure, which DFT may not use (18 atoms): 13 s on 4 vCPUs (Intel Xeon).", "r²SCAN+U single point, 15 runs (18 atoms): from 44 s (75 k-points, light settings) to 17 min (48 k-points, spin-polarised) on 4 vCPUs (Intel Xeon), summing to 71 min.", "r²SCAN+U single point, 8 runs (spin-polarised): from 56 s (36 atoms, 54 k-points, light settings) to 5.0 min (18 atoms, 48 k-points) on 16 vCPUs, summing to 17 min.", "r²SCAN+U search for the lowest filling of the orbitals, 2 runs (18 atoms, 12 k-points, spin-polarised, light settings): 65 s to 5.0 min each on 4 vCPUs (Intel Xeon).", "r²SCAN+U single point, with its SCF unconverged (18 atoms, 48 k-points, spin-polarised): 9.4 min on 4 vCPUs (Intel Xeon).", "r²SCAN+U relaxation, 2 runs (18 atoms, 196 k-points, spin-polarised): 3.0 min (9 steps) and 3.4 min (2 steps) on 16 vCPUs (Intel Xeon).", "r²SCAN+U single point with band energies, 2 runs (18 atoms, 196 k-points, spin-polarised): 33 s (bands at 72 k-points) and 37 s (bands at 3 k-points) on 16 vCPUs (Intel Xeon).", "r²SCAN+U single point with band energies (18 atoms, 75 k-points, bands at 8 k-points, spin-polarised): 83 s on 4 vCPUs (Intel Xeon).", "r²SCAN+U+SOC single point with band energies, 2 runs (18 atoms, 75 k-points): 3.6 min (bands at 8 k-points) and 4.5 min (with a search for the band edges over many further k-points) on 16 vCPUs (Intel Xeon).", "Together these used 14 vCPU-hours."]}}